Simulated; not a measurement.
{"formula": "K2B4O5(OH)4·H2O", "space_group": "P-1", "property": "relaxed structure and formation energy", "method": {"name": "r²SCAN", "program": "dft", "known_error": "On oxides and halides in our tests, it missed measured formation enthalpies by 0.07 eV per atom and volumes by 1% on average. Its competing phases and elements may have used any of our builds. Put on one zero, their energies agreed within 0.13 meV per atom in nine of ten, but about one magnetic run in fifty ended in another state."}, "notes": ["The hull is built from a list of measured and predicted phases of these elements, in the same method. Most of those were relaxed by a learned potential and then loosely by DFT, which in a few left the potential's cell as it was.", "The formation energy leaves out zero-point energy, which matters with so much hydrogen.", "A label such as K1 counts that element's sites, in the structure's order.", "The formation energy is relative to bcc K, H₂ molecules, α-rhombohedral B and O₂ molecules.", "Our list of phases has no other structure of this formula, so none was compared.", "The gap in r²SCAN is typically 20 to 30% too narrow, by our tests."], "structure": {"cell": {"a": 7.136, "b": 7.817, "c": 8.953, "alpha": 68.42, "beta": 87.21, "gamma": 74.49}, "sites": [["K", "2i", 0.0917, 0.121, 0.2008], ["K", "2i", 0.2057, 0.5947, 0.1981], ["H", "2i", 0.0989, 0.7661, 0.505], ["H", "2i", 0.3508, 0.6598, 0.834], ["H", "2i", 0.3675, 0.9197, 0.0624], ["H", "2i", 0.3663, 0.6428, 0.5208], ["H", "2i", 0.5071, 0.8918, 0.7605], ["H", "2i", 0.4412, 0.2218, 0.3579], ["B", "2i", 0.1529, 0.2332, 0.5693], ["B", "2i", 0.2617, 0.1153, 0.8528], ["B", "2i", 0.292, 0.4334, 0.8255], ["B", "2i", 0.4625, 0.2655, 0.6496], ["O", "2i", 0.0202, 0.2624, 0.4483], ["O", "2i", 0.1171, 0.1437, 0.7257], ["O", "2i", 0.2049, 0.2902, 0.8969], ["O", "2i", 0.256, 0.9469, 0.9896], ["O", "2i", 0.2591, 0.5818, 0.8807], ["O", "2i", 0.3137, 0.2974, 0.523], ["O", "2i", 0.3474, 0.7519, 0.4182], ["O", "2i", 0.4125, 0.4344, 0.7008], ["O", "2i", 0.4577, 0.0978, 0.7891], ["O", "2i", 0.4551, 0.2372, 0.2453]], "relaxed_in": "r²SCAN", "before_relaxation": {"source": "a measured one from the Crystallography Open Database", "space_group": "P-1", "cell": {"a": 7.174, "b": 7.847, "c": 8.97, "alpha": 68.55, "beta": 88.37, "gamma": 74.88}, "sites": [["K", "2i", 0.0924, 0.1177, 0.1996], ["K", "2i", 0.2067, 0.5902, 0.1999], ["H", "2i", 0.0969, 0.76, 0.5098], ["H", "2i", 0.3421, 0.6499, 0.839], ["H", "2i", 0.355, 0.8771, 0.0685], ["H", "2i", 0.376, 0.6515, 0.5068], ["H", "2i", 0.4801, 0.8554, 0.795], ["H", "2i", 0.494, 0.1936, 0.3484], ["B", "2i", 0.1482, 0.2375, 0.5677], ["B", "2i", 0.2581, 0.1171, 0.8508], ["B", "2i", 0.2905, 0.4316, 0.8275], ["B", "2i", 0.4566, 0.2673, 0.6522], ["O", "2i", 0.0183, 0.2657, 0.4441], ["O", "2i", 0.1124, 0.1476, 0.7223], ["O", "2i", 0.2026, 0.2899, 0.8962], ["O", "2i", 0.2516, 0.9484, 0.9863], ["O", "2i", 0.2574, 0.5782, 0.884], ["O", "2i", 0.3063, 0.3033, 0.5241], ["O", "2i", 0.3551, 0.7519, 0.4131], ["O", "2i", 0.4101, 0.4338, 0.7053], ["O", "2i", 0.4519, 0.0992, 0.7899], ["O", "2i", 0.4571, 0.2332, 0.2495]]}}, "values": {"formation_energy_eV_per_atom": -1.961, "energy_above_hull_meV_per_atom": 0, "cohesive_energy_eV_per_atom": 5.09, "band_gap_eV": 5.92, "gap_is_direct": false, "least_direct_gap_eV": 5.97, "density_g_per_cm3": 2.14, "volume_Å3_per_atom": 10.15, "magnetic_order": "none", "dimensions_of_bonding": 3, "is_polar": false, "nearest_neighbours_Å": {"H–O": 0.97, "B–O": 1.36, "K–O": 2.74}, "neighbours": {"K1 and K2": "9 O at 2.74 to 3.34 Å [more O from 3.69 Å]", "H1, H2, H3, H4 and H6": "1 O at 0.97 to 0.99 Å, facing 1 O at 1.78 to 1.89 Å (O–H···O 152 to 176°)", "H5": "1 O at 0.99 Å, facing 1 O at 1.67 Å (O–H···O 174°)", "B1 and B3": "3 O at 1.36 to 1.39 Å", "B2 and B4": "4 O at 1.44 to 1.51 Å", "O1": "1 H at 0.97 Å, 1 B at 1.39 Å and 2 K at 2.79 and 3.28 Å", "O2 and O3": "2 B at 1.36 to 1.51 Å (118 to 119° apart) and 2 K at 2.74 to 2.90 Å", "O4": "1 H at 0.98 Å, 1 B at 1.44 Å and 3 K (1 at 2.76, 1 at 2.81 and 1 at 3.34 Å)", "O5 and O7": "1 H at 0.98 to 0.99 Å, 1 B at 1.38 to 1.45 Å and 2 K at 2.83 to 3.01 Å", "O6 and O8": "2 B at 1.36 to 1.50 Å (119° apart) and 1 K at 2.84 to 2.96 Å", "O9": "2 B at 1.45 and 1.48 Å (111° apart) and 1 K at 3.20 Å", "O10": "2 H at 0.97 and 0.99 Å (108° apart) and 2 K at 2.77 and 3.06 Å (K–O–K 86°)"}, "shortest_distances_of_other_pairs_Å": {"K–B": 3.3, "K–K": 3.82}, "lowest_mixture_of_other_formulas": [{"formula": "K2B4O5(OH)4·2H2O", "space_group": "P2_12_12_1", "share_of_atoms": 0.568, "formation_energy_eV_per_atom": -1.852, "structure_is_from": "the Materials Project"}, {"formula": "K2B4O5(OH)4", "space_group": "Pbcn", "share_of_atoms": 0.432, "formation_energy_eV_per_atom": -2.104}], "energy_above_that_mixture_meV_per_atom": -1}, "measured": ["Measured at an unlisted temperature: a = 7.169 Å, b = 7.846 Å, c = 8.974 Å, α = 68.58°, β = 88.34° and γ = 74.86° (Shi et al., New Journal of Chemistry, 2019; COD 7058577). The relaxed volume is 1.2% smaller. In the measured cell, the relaxed fractional coordinates put every atom but H within 0.07 Å of its measured place, and every H within 0.30 Å. A measured place of H is often rough, above all where it was found with X-rays, which hardly see H and put it too near the atom that it is bonded to.", "The calculation began from the structure of COD 7228082 (Sambasivam et al., CrystEngComm, 2017, doi:10.1039/C7CE00450H).", "Measured: volume 10.28 Å³/atom (296 K, diffraction)."], "notes_on_the_results": {"notes": ["DFT reaches this structure both by itself and after a learned potential has taken the relaxation's first steps. No distortion of lower symmetry was looked for, except any that an order of spins or orbitals brings, so the crystal may be unstable against one.", "Through their 3 O, B1 and B3 each share corners with 2 B (B–O–B 118 to 119°). Through their 4 O, B2 and B4 each share corners with 3 B (B–O–B 111 to 119°). That count leaves out K.", "The relaxed crystal is itself among the listed phases, and the Materials Project or the COD lists a sample in its space group.", "No moments survive from a start with parallel spins.", "The band gap is indirect, from the zone-boundary point k = (0.5, 0, 0) to Γ. The least direct gap lies at Γ. Here k is in the reciprocal axes of the conventional cell."]}, "run_times": {"relaxation_and_ground_state": ["The learned potential PET-MAD, first guess at the structure, which DFT may not use (44 atoms): 28 s on 4 vCPUs (AMD EPYC).", "r²SCAN single point, 3 runs (44 atoms): from 11 s (24 k-points, spin-polarised) to 23 s (96 k-points) on 16 vCPUs (AMD EPYC), summing to 48 s.", "r²SCAN relaxation, 2 runs (44 atoms): 14 s (18 k-points, 8 steps) and 17 s (24 k-points, 7 steps) on 16 vCPUs (AMD EPYC).", "r²SCAN single point with band energies, 2 runs (44 atoms, 24 k-points): 10 s (bands at 29 k-points) and 26 s (bands at 107 k-points) on 16 vCPUs (AMD EPYC).", "Together these used 33 vCPU-minutes."]}}